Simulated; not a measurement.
{"formula": "Ag2HgSnTe3S", "space_group": "Cm", "property": "point defect", "of": {"defect": "La on Hg's site"}, "method": {"name": "HSE06 supercell at one k-point, with the atoms held where r²SCAN+rVV10 left them after a search in PBEsol, and corrected for its size", "program": "VASP 6.6.1, with our DFT code for the band gap and the permittivities, and pydefect 0.10.1 for the correction"}, "notes": ["Charges from +1 to −1 were calculated, in a supercell of 48 atoms whose images lie 11.8 Å apart. There, at one mean-value k-point, away from Γ, VASP relaxed eleven defect structures with PBEsol, and then, with r²SCAN+rVV10, the best at each charge that the defect held. A relaxation stops, often at its first step in the second functional, once it is predicted to gain under 4 meV more in the first or 8 meV in the second, and that gain is counted. One that runs out of steps may have up to 50 meV left. The size correction (after Kumagai and Oba) uses a static permittivity of 12.9 to 16.4 by axis, from our DFT code's perturbation theory with r²SCAN. That functional gives this crystal a direct gap of only 0.28 eV, so the permittivity is a rough one, from a coarse k-mesh that avoids the points of high symmetry.", "Where La has a partly filled d or f shell, its levels are less sure, since its structures and spins come from semilocal functionals, and a hybrid too can misplace such a shell.", "Only the nearest neighbours are listed, so longer bonds may be left out.", "A shallow level's depth isn't the hybrid's own, since the model takes its mass and permittivity from the study in r²SCAN.", "The remaining notes are on the crystal's structure and ground state.", "The ground state's two gaps alone don't show whether spin–orbit coupling has inverted the bands.", "r²SCAN+rVV10 puts Cu's and Ag's filled d levels too high, so such a compound's gap is typically 0.6 to 1.1 eV too narrow, and can close."], "caution": "Some of these results are doubtful; see the notes after them.", "structure": {"cell": {"a": 8.739, "b": 8.94, "c": 7.628, "beta": 124.69}, "sites": [["Ag", "4b", 0, 0.219, 0], ["Hg", "2a", 0.5279, 0, 0.4713], ["Sn", "2a", 0.0243, 0, 0.4622], ["Te", "2a", 0.6351, 0, 0.1879], ["Te", "4b", 0.1214, 0.2446, 0.7298], ["S", "2a", 0.1451, 0, 0.2423]], "relaxed_in": "r²SCAN+rVV10", "starting_structure": "a calculated one from the Open Quantum Materials Database"}, "values": {"host_band_gap_eV": 0.55, "stable_charges": [1, 0], "transition_levels": [{"charges": "+1/0", "above_valence_band_eV": 0.55, "below_conduction_band_eV": 0.0, "kind": "shallow donor"}]}, "ground_state": {"method": "r²SCAN+rVV10", "program": "our DFT code", "energy_above_hull_meV_per_atom": 46, "magnetic_order": "none"}, "notes_on_the_results": {"notes": ["VASP then ran HSE06 on two of the defect's structures and on the perfect cell, with the atoms held. Those are the states that were stable in r²SCAN or might become so, with any other spin that lay lowest in PBEsol but that neither of the two could hold, and the hybrid hasn't tested any other charge. The valence-band top is the perfect cell's highest level, moved by r²SCAN's step from its k-point to the true top, and the gap of 0.6 eV is HSE06's by our DFT code. These values leave out spin–orbit coupling, which narrows the ground state's gap by 0.10 eV.", "As the Fermi level rises through the gap, the defect's charge goes from +1 to 0. (+1/0) is shallow: no deeper state of its electron was found, and a hydrogen-like model with a calculated band mass of 0.12 free-electron masses binds it by under 0.01 eV. No negative state was found to be stable in the gap.", "Counting from the valence-band top, the study from r²SCAN+rVV10's energies, in the same gap, has (+1/0) shallow, under 0.01 eV from the conduction-band bottom by a hydrogen-like model.", "At a charge of +1, it has 1 S at 2.70 Å and 3 Te at 3.17 to 3.24 Å, where Hg had 1 S at 2.75 Å and 3 Te at 2.81 Å, and lies 1.2 Å off the site, and one Te atom has moved 0.7 Å away from the defect's site.", "In HSE06 some of the charge is in a band at a charge of 0, so that state is left out.", "These further numbers aren't settled. A state at a charge of 0 isn't counted, since some of the charge is in a band. If it is counted, then by HSE06's own states, at +1 and 0, (+1/0) lies 0.43 eV inside the conduction band. The energy of so spread an electron depends on the cell. At its one k-point, the perfect crystal's lowest empty level lies 0.58 eV above the conduction-band bottom, and the electron gains up to 0.09 eV by exchange with itself."], "on_the_method": {"known_error": "Twenty donors' levels were 0.13 eV from measured ones on average, but the eight deeper than 0.1 eV were 0.3 off and the worst 1.2."}}, "run_times": {"this_property": ["Our DFT code, r²SCAN single point, 2 runs (8 atoms): 10 s (36 k-points) and 34 s (144 k-points) on 4 vCPUs (Intel Xeon).", "Our DFT code, r²SCAN single point with band energies (8 atoms, 100 k-points, bands at 147 k-points): 38 s on 16 vCPUs (Intel Xeon).", "Our DFT code, r²SCAN single point with band energies, 3 runs (8 atoms, 100 k-points): from 17 s (bands at 15 k-points) to 20 s (bands at 20 k-points) on 4 vCPUs, summing to 56 s.", "Our DFT code, HSE06 single point with band energies, 2 runs (8 atoms, 75 k-points): 3.3 min (bands at 5 k-points) and 3.8 min (bands at 4 k-points) on 16 vCPUs (AMD EPYC).", "Our DFT code, HSE06 single point (8 atoms, 75 k-points): 2.4 min on 16 vCPUs (AMD EPYC).", "Our DFT code, r²SCAN single point with band energies (8 atoms, 75 k-points, bands at 4 k-points): 21 s on 4 vCPUs (AMD EPYC).", "Our DFT code, r²SCAN DFPT permittivity and Born charges with their ground state (8 atoms, 32 k-points): 2.2 min on 16 vCPUs (AMD EPYC).", "Our DFT code, r²SCAN DFPT Γ-point phonons with their ground state (8 atoms, 32 k-points): 12 min on 16 vCPUs (AMD EPYC).", "pydefect, finite-size charge corrections, 11 runs: 1 to 2 s each on 4 vCPUs, summing to 21 s.", "Its runs, timed or not, include those on the perfect crystal, and the semilocal search for the defect's structures."]}}